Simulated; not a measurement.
{"formula": "Pt2Si", "space_group": "P-62m", "property": "core-level shift in X-ray photoemission", "of": {"line": "Si 2p", "reference": "silicon, in space group 227"}, "method": {"name": "r²SCAN without spin–orbit coupling, with a core electron lifted to the Fermi level on one atom in a supercell of 81 atoms, and the valence electrons relaxed (ΔSCF). Our own script subtracts the reference crystal's result", "program": "VASP 6.6.1, with our DFT code and pydefect 0.10.1 for a charged supercell's images", "known_error": "In our tests on 43 lines of metals it missed the measured shifts by 0.3 eV on average, and Pd's and Pt's in intermetallics were about 0.6 too high."}, "notes": ["The reference is counted from its valence band's top, so the shift is higher than it would be from its Fermi level, by up to its gap. The reference's hole is corrected for its periodic images, and that is subtracted with it.", "The sites of Si are numbered as the structure lists them, and a value without a site is the mean over its atoms.", "A positive shift is a higher binding energy than the reference's. The initial-state part is from the level's depth in the ground state, and the screening part is positive where the hole is screened less well than in the reference. Satellites, vibrations and surfaces are left out.", "The level's depth is from the crystal's own cell, and the screening part from two runs of the supercell with the same settings, with the hole and without. There the hole's atom is a species of its own, and the others may have softer PAW files.", "The reference was calculated at its measured structure.", "The remaining notes are on the crystal's structure and ground state.", "A real form can lie above another if it is made at high pressure or temperature. DFT can also misrank two forms, as r²SCAN puts rutile above anatase, and hcp Co above bcc."], "values": {"binding_energy_from_the_fermi_level_eV": 100.09, "binding_energy_shift_eV": 1.3, "initial_state_part_eV": 1.49, "screening_part_eV": -0.19, "binding_energy_from_the_fermi_level_by_site_eV": {"Si1": 100.13, "Si2": 100.07}, "binding_energy_shift_by_site_eV": {"Si1": 1.34, "Si2": 1.28}, "initial_state_part_by_site_eV": {"Si1": 1.48, "Si2": 1.5}, "screening_part_by_site_eV": {"Si1": -0.14, "Si2": -0.22}, "counted_from": "the Fermi level", "reference_counted_from": "the valence band's top"}, "structure": {"cell": {"a": 6.473, "c": 3.612}, "sites": [["Pt", "3f", 0.3814, 0, 0], ["Pt", "3g", 0.7238, 0, 0.5], ["Si", "1a", 0, 0, 0], ["Si", "2d", "1/3", "2/3", 0.5]], "relaxed_in": "r²SCAN", "starting_structure": "a calculated one from the Materials Project"}, "ground_state": {"method": "r²SCAN", "program": "our DFT code", "energy_above_hull_meV_per_atom": 122, "magnetic_order": "none"}, "notes_on_the_results": {"notes": ["The remaining notes are on the crystal's structure and ground state.", "The crystal lies 122 meV per atom above another structure of this formula, a measured one (COD 1539010) in space group I4/mmm."]}, "run_times": {"this_property": ["Our DFT code, r²SCAN DFPT permittivity and Born charges with their ground state (2 atoms, 9×9×9 k-mesh, 9×9×9 k-mesh for the density and further k-points of its own for the field's response): 3 s on 4 vCPUs (AMD EPYC).", "pydefect, image-charge correction: 2 s on 4 vCPUs (AMD EPYC).", "Its runs, timed or not, include those on its reference."]}}